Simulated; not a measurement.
{"formula": "ZrNi5P", "space_group": "P4/mmm", "property": "relaxed structure and formation energy", "method": {"name": "r²SCAN", "program": "dft", "known_error": "On alloys and other crystals with few anions or none in our tests, it missed measured formation enthalpies by 0.05 eV per atom and volumes by 1.5% on average. Its competing phases and elements may have used any of our builds. Put on one zero, their energies agreed within 0.13 meV per atom in nine of ten, but about one magnetic run in fifty ended in another state."}, "notes": ["A learned potential took the relaxation's first steps, and DFT finished it. No distortion of lower symmetry was looked for, except any that an order of spins or orbitals brings, so the crystal may be unstable against one.", "The hull is built from a list of measured and predicted phases of these elements, in the same method. Most of those were relaxed by a learned potential and then loosely by DFT, which in a few left the potential's cell as it was.", "In our tests the cohesive energies of 22 transition metals missed by 0.4 eV per atom on average, and a compound carries its elements' errors in proportion.", "The states at the Fermi level are averaged over about 0.1 eV.", "A label such as Ni1 counts that element's sites, in the structure's order.", "The formation energy is relative to ω-Zr (lower in r²SCAN than its usual form), ferromagnetic fcc Ni and black P (measured enthalpies usually start from red P or else from white P, which lies higher).", "Our list of phases has no other structure of this formula, so none was compared."], "values": {"formation_energy_eV_per_atom": -0.455, "energy_above_hull_meV_per_atom": 98, "cohesive_energy_eV_per_atom": 5.08, "band_gap_eV": 0.0, "states_at_fermi_level_per_eV_per_atom": 0.5, "unenhanced_sommerfeld_coefficient_mJ_per_K2_per_mol_of_atoms": 1.17, "density_g_per_cm3": 7.96, "volume_Å3_per_atom": 12.39, "magnetic_order": "none", "dimensions_of_bonding": 3, "is_polar": false, "nearest_neighbours_Å": {"Ni–P": 2.25, "Zr–Ni": 2.6}, "neighbours": {"Zr": "12 Ni (4 at 2.60 and 8 at 2.65 Å) [cuboctahedron]", "Ni1": "4 Zr at 2.60 Å and 8 Ni at 2.65 Å [cuboctahedron]", "Ni2": "2 P at 2.25 Å (110° apart), 7 Ni (1 at 2.58, 4 at 2.60 and 2 at 2.65 Å) and 2 Zr at 2.65 Å", "P": "8 Ni at 2.25 Å [PNi₈ cube]"}, "shortest_distances_of_other_pairs_Å": {"Zr–Zr": 3.68}, "lowest_mixture_of_other_formulas": [{"formula": "ZrNi4P2", "space_group": "P4_2/mnm", "share_of_atoms": 0.5, "formation_energy_eV_per_atom": -0.846, "structure_is_from": "the Materials Project"}, {"formula": "ZrNi5", "space_group": "F-43m", "share_of_atoms": 0.429, "formation_energy_eV_per_atom": -0.302, "structure_is_from": "the Materials Project"}, {"formula": "Ni", "share_of_atoms": 0.071}], "energy_above_that_mixture_meV_per_atom": 98}, "structure": {"cell": {"a": 3.677, "c": 6.411}, "sites": [["Zr", "1a", 0, 0, 0], ["Ni", "1c", 0.5, 0.5, 0], ["Ni", "4i", 0, 0.5, 0.2987], ["P", "1d", 0.5, 0.5, 0.5]], "relaxed_in": "r²SCAN", "before_relaxation": {"source": "a calculated one from the Alexandria database", "space_group": "P4/mmm", "cell": {"a": 3.721, "c": 6.462}, "sites": [["Zr", "1a", 0, 0, 0], ["Ni", "1c", 0.5, 0.5, 0], ["Ni", "4i", 0, 0.5, 0.2993], ["P", "1d", 0.5, 0.5, 0.5]]}}, "notes_on_the_results": {"notes": ["No lower state came from starting with parallel spins."]}, "run_times": {"relaxation_and_ground_state": ["The learned potential PET-OMat, first guess at the structure, which DFT may not use (7 atoms): 7 s on 4 vCPUs (AMD EPYC).", "r²SCAN single point, 5 runs (7 atoms): from 7 s (384 k-points, light settings) to 12 s (384 k-points, spin-polarised, light settings) on 4 vCPUs, summing to 43 s.", "r²SCAN relaxation (7 atoms, 392 k-points, 7 steps): 22 s on 4 vCPUs (Intel Xeon).", "r²SCAN single point with band energies (7 atoms, 486 k-points, bands at 233 k-points): 11 s on 4 vCPUs (AMD EPYC).", "Together these used 5.5 vCPU-minutes."]}}